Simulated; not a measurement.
{"formula": "Tl2AgYBr6", "space_group": "P2_1/c", "property": "relaxed structure and formation energy", "method": {"name": "r²SCAN+rVV10", "program": "our DFT code"}, "notes": ["A learned potential took the relaxation's first steps, and DFT finished it. No distortion of lower symmetry was looked for, except any that an order of spins or orbitals brings, so the crystal may be unstable against one.", "The values with spin–orbit coupling rest on a further run, with no atom moved. All the others leave it out. In our tests on six compounds, our DFT code and VASP differed by 0.01 eV per atom on average in the coupling's effect on the formation energy.", "The hull is built from a list of measured and predicted phases of these elements, in the same method. Most of those were relaxed by a learned potential and then loosely by DFT, which in a few left the potential's cell as it was.", "In our tests the cohesive energies of 22 transition metals missed by 0.4 eV per atom on average, and a compound carries its elements' errors in proportion.", "Without spin–orbit coupling, which lowers free atoms of Tl, Pb, Bi and Po, the cohesive energy is too high.", "A label such as Br1 counts that element's sites, in the structure's order.", "Our list of phases has no other structure of this formula, so none was compared.", "r²SCAN+rVV10 puts Cu's and Ag's filled d levels too high, so such a compound's gap is typically 1 to 2 eV too narrow, and can close."], "values": {"formation_energy_eV_per_atom": -1.335, "energy_above_hull_meV_per_atom": 21, "cohesive_energy_eV_per_atom": 3.45, "band_gap_eV": 3.5, "gap_is_direct": false, "least_direct_gap_eV": 3.63, "density_g_per_cm3": 5.74, "volume_Å3_per_atom": 31.37, "magnetic_order": "none", "formation_energy_with_spin_orbit_eV_per_atom": -1.296, "band_gap_with_spin_orbit_eV": 3.4, "least_direct_gap_with_spin_orbit_eV": 3.4, "dimensions_of_bonding": 3, "is_polar": false, "nearest_neighbours_Å": {"Y–Br": 2.78, "Ag–Br": 2.82, "Tl–Br": 3.28}, "neighbours": {"Tl": "8 Br at 3.28 to 3.70 Å [1 more Br at 4.23 Å]", "Ag": "6 Br (2 at 2.82, 2 at 2.86 and 2 at 2.88 Å) [AgBr₆ octahedron, angles 86 to 94°]", "Y": "6 Br (2 at 2.78 and 4 at 2.79 Å) [YBr₆ octahedron]", "Br1": "1 Y at 2.79 Å, 1 Ag at 2.88 Å and 3 Tl (1 at 3.29, 1 at 3.48 and 1 at 3.61 Å)", "Br2": "1 Y at 2.79 Å, 1 Ag at 2.86 Å and 3 Tl (1 at 3.33, 1 at 3.51 and 1 at 3.70 Å)", "Br3": "1 Y at 2.78 Å, 1 Ag at 2.82 Å and 2 Tl at 3.28 and 3.30 Å"}, "lowest_mixture_of_other_formulas": [{"formula": "Tl2YBr5", "space_group": "Pnma", "share_of_atoms": 0.8, "formation_energy_eV_per_atom": -1.586, "structure_is_by_analogy": true}, {"formula": "AgBr", "space_group": "Fm-3m", "share_of_atoms": 0.2, "formation_energy_eV_per_atom": -0.436, "structure_is_from": "the Materials Project"}], "energy_above_that_mixture_meV_per_atom": 21}, "structure": {"cell": {"a": 7.319, "b": 7.947, "c": 12.889, "beta": 123.18}, "sites": [["Tl", "4e", 0.2122, 0.0889, 0.748], ["Ag", "2a", 0, 0, 0], ["Y", "2d", 0.5, 0, 0.5], ["Br", "4e", 0.1384, 0.1853, 0.454], ["Br", "4e", 0.2766, 0.6964, 0.455], ["Br", "4e", 0.3532, 0.0154, 0.2501]], "relaxed_in": "r²SCAN+rVV10", "before_relaxation": {"source": "a calculated one from the Alexandria database", "space_group": "P2_1/c", "cell": {"a": 7.658, "b": 8.087, "c": 13.201, "beta": 124.77}, "sites": [["Tl", "4e", 0.2204, 0.0793, 0.7469], ["Ag", "2a", 0, 0, 0], ["Y", "2d", 0.5, 0, 0.5], ["Br", "4e", 0.153, 0.1907, 0.4521], ["Br", "4e", 0.2644, 0.7074, 0.4518], ["Br", "4e", 0.3506, 0.0207, 0.2496]]}}, "notes_on_the_results": {"notes": ["Through its 8 Br, Tl shares faces with 1 Ag and 1 Y, edges with 4 Tl, 2 Ag and 2 Y, and corners with 6 Tl, 1 Ag and 1 Y. Through its 6 Br, Ag shares faces with 2 Tl, edges with 4 Tl, and corners with 2 Tl and 6 Y. Through its 6 Br, Y shares faces with 2 Tl, edges with 4 Tl, and corners with 2 Tl and 6 Ag.", "The formation energy is relative to hcp Tl, fcc Ag, hcp Y (ferromagnetic in r²SCAN+rVV10, unlike the real metal; the moments lower that metal by about 40 meV per Y atom) and solid Br₂.", "No moments survive from a start with parallel spins.", "The band gap is indirect, from the zone-boundary point k = (0.5, 0, 0) to the zone-boundary point k = (0.5, 0.5, −0.5). The least direct gap lies at the zone-boundary point k = (0.5, 0, 0). Here k is in the reciprocal axes of the conventional cell."], "on_the_method": {"known_error": "On compounds with a large volume per atom in our tests, it missed measured formation enthalpies by 0.06 eV per atom and volumes by 1.7% on average. Its competing phases and elements may have used any of our builds. Put on one zero, their energies agreed within 0.13 meV per atom in nine of ten, but about one magnetic run in fifty ended in another state."}}, "run_times": {"relaxation_and_ground_state": ["The learned potential PET-MAD, first guess at the structure, which DFT may not use (20 atoms): 10 s on 4 vCPUs (Intel Xeon).", "Our DFT code, r²SCAN+rVV10 single point (20 atoms, 18 k-points, spin-polarised): 12 s on 16 vCPUs (Intel Xeon).", "Our DFT code, r²SCAN+rVV10 single point (20 atoms, 12 k-points): 17 s on 4 vCPUs (Intel Xeon).", "Our DFT code, r²SCAN+rVV10 relaxation, 2 runs (20 atoms): 18 s (72 k-points, 2 steps) and 23 s (18 k-points, 6 steps) on 16 vCPUs (Intel Xeon).", "Our DFT code, r²SCAN+rVV10 single point with band energies, 2 runs (20 atoms, 24 k-points): 17 s (bands at 21 k-points) and 28 s (bands at 69 k-points) on 16 vCPUs (Intel Xeon).", "Our DFT code, r²SCAN+rVV10+SOC single point with band energies (20 atoms, 12 k-points, bands at 10 k-points): 28 s on 16 vCPUs (Intel Xeon).", "Together these used 35 vCPU-minutes."]}}